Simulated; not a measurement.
{"formula": "Pd4Au5Bi", "space_group": "C2/m", "property": "electric field gradients and quadrupole couplings", "method": {"name": "r²SCAN", "program": "our DFT code", "known_error": "These runs use's own PAW data, which differ from the ground state's."}, "notes": ["Spin–orbit coupling is left out, which can move the gradients at and beside Au and Bi. In our tests it moved some heavy elements' by next to nothing, and Bi's in Bi₂Se₃ by over half."], "caution": "Some of these results are doubtful; see the notes after them.", "structure": {"cell": {"a": 13.904, "b": 4.275, "c": 6.95, "beta": 117.8}, "sites": [["Pd", "4i", 0.1781, 0, 0.9225], ["Pd", "4i", 0.4762, 0, 0.2429], ["Au", "2a", 0, 0, 0], ["Au", "4i", 0.3086, 0, 0.3754], ["Au", "4i", 0.3381, 0, 0.7987], ["Bi", "2c", 0, 0, 0.5]], "relaxed_in": "r²SCAN", "starting_structure": "a calculated one from the Alexandria database"}, "values": {"sites": {"Pd1": {"Vzz_1e21_V_per_m2": 3.26, "asymmetry": 0.13, "isotope": "105Pd", "quadrupole_coupling_size_MHz": 52.0, "highest_NQR_line_MHz": 15.6}, "Pd2": {"Vzz_1e21_V_per_m2": -4.5, "asymmetry": 0.47, "isotope": "105Pd", "quadrupole_coupling_size_MHz": 71.8, "highest_NQR_line_MHz": 20.7}, "Au1": {"Vzz_1e21_V_per_m2": 12.6, "asymmetry": 0.08, "isotope": "197Au", "quadrupole_coupling_size_MHz": 167, "highest_NQR_line_MHz": 83.4}, "Au2": {"Vzz_1e21_V_per_m2": -9.52, "asymmetry": 0.19, "isotope": "197Au", "quadrupole_coupling_size_MHz": 126, "highest_NQR_line_MHz": 63.3}, "Au3": {"Vzz_1e21_V_per_m2": 5.23, "asymmetry": 0.87, "isotope": "197Au", "quadrupole_coupling_size_MHz": 69.1, "highest_NQR_line_MHz": 38.7}, "Bi": {"Vzz_1e21_V_per_m2": 62.3, "asymmetry": 0.09, "Vzz_axis": "along a", "isotope": "209Bi", "quadrupole_coupling_size_MHz": 636, "highest_NQR_line_MHz": 106}}}, "ground_state": {"method": "r²SCAN", "program": "our DFT code", "energy_above_hull_meV_per_atom": 95, "magnetic_order": "none"}, "notes_on_the_results": {"notes": ["The gradients are for atoms at rest. Vzz is the tensor's principal value of largest size. A coupling is the size of eQVzz/h, for the isotope's tabulated quadrupole moment Q (Stone, IAEA, INDC(NDS)-0833, 2021, and for Bi arXiv:2503.19488). A site's number counts its element's sites in the structure's order.", "By Löwdin's projections in our DFT code, Bi's p orbital along the axis of Vzz holds 0.92 electrons, and the two across it 1.07 each on average. These counts move charge from anions to cations, so they compare only between sites with like neighbours, and to about 0.03 electron. In our tests an imbalance of under 0.2 electron followed the gradient poorly.", "The gradient at Pd1 and Pd2 is what is left of large parts that cancel. In our repeats of gradients over 0.3 × 10²¹ V/m² that passed our other checks, our DFT code's and VASP's sizes differed by over a quarter at 3 of 36 sites of Pd.", "The gradient at Au1, Au2 and Au3 is less sure than the known error says. Those of linear gold(I) were 11 to 38% too small, and those of square-planar gold(III) up to 1.9 mm/s off, most of all where the measured one is near zero.", "At Pd1, Pd2, Au1, Au2 and Au3, a coarser mesh of k-points may change the gradient by up to a quarter, or by 0.04 × 10²¹ V/m² where it is small.", "Where the asymmetry is near 1, Vzz's sign and axis say little."]}, "run_times": {"this_property": ["Our DFT code, r²SCAN single point with electric field gradients (10 atoms, 2,304 k-points): 1.7 min on 16 vCPUs (Intel Xeon).", "Our DFT code, r²SCAN single point with electric field gradients on a coarser k-mesh as a check (10 atoms, 1,125 k-points): 52 s on 16 vCPUs (Intel Xeon).", "Our DFT code, r²SCAN single point (10 atoms, 480 k-points): 26 s on 16 vCPUs (Intel Xeon).", "Together these used 48 vCPU-minutes."]}}